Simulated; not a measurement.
{"formula": "YRhSi3", "space_group": "I4mm", "property": "Bader charges", "method": {"name": "r²SCAN, with Bader's analysis of the density", "program": "our DFT code", "known_error": "In our tests on over 100 crystals, our DFT code's and VASP's mean charges of an element differed by 0.01 e in the median, and by about 0.3 e at most, in perchlorates, where our DFT code's match a calculation with all the electrons."}, "notes": ["Sites are numbered by element in the order of the structure's list, and are given only where an element's atoms differ by 0.05 e or more.", "A Bader charge is not an oxidation state: in a salt it's usually smaller, and in an alloy it also counts how the atoms share the space.", "Our own script averages the atoms' charges, and gives any maximum of the density on a bond between two like atoms of a non-metal or metalloid to those atoms.", "Electrons between the atoms, as in an electride, count as an atom's unless the density has a maximum there."], "values": {"mean_charges_e": {"Y": 1.75, "Rh": -1.78, "Si": 0.01}, "charges_of_unlike_sites_e": {"Si1": -0.43, "Si2": 0.23}, "mean_basin_volumes_Å3": {"Y": 15.0, "Rh": 21.9, "Si": 15.8}}, "structure": {"cell": {"a": 4.152, "c": 9.772}, "sites": [["Y", "2a", 0, 0, 0], ["Rh", "2a", 0, 0, 0.3455], ["Si", "2a", 0, 0, 0.5827], ["Si", "4b", 0, 0.5, 0.2337]], "relaxed_in": "r²SCAN", "starting_structure": "a calculated one, made by putting other elements into a structure from the Materials Project or the Crystallography Open Database and relaxing it with the learned potential PET-OMat"}, "ground_state": {"method": "r²SCAN", "program": "our DFT code", "energy_above_hull_meV_per_atom": 14, "magnetic_order": "none"}, "run_times": {"this_property": ["Our DFT code, r²SCAN single point with Bader charges (5 atoms, 1,125 k-points): 12 s on 4 vCPUs (AMD EPYC)."]}}